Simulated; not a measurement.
{"formula": "RbGeCl2F", "space_group": "P2_1/m", "property": "relaxed structure and formation energy", "method": {"name": "r²SCAN+rVV10", "program": "dft", "known_error": "On compounds with a large volume per atom in our tests, it missed measured formation enthalpies by 0.06 eV per atom and volumes by 1.7% on average. Its competing phases and elements may have used any of our builds. Put on one zero, their energies agreed within 0.13 meV per atom in nine of ten, but about one magnetic run in fifty ended in another state."}, "notes": ["A learned potential took the relaxation's first steps, and DFT finished it. No distortion of lower symmetry was looked for, except any that an order of spins or orbitals brings, so the crystal may be unstable against one.", "The hull is built from a list of measured and predicted phases of these elements, in the same method. Most of those were relaxed by a learned potential and then loosely by DFT, which in a few left the potential's cell as it was.", "The formation energy is relative to bcc Rb, diamond Ge, Cl₂ molecules and F₂ molecules.", "Our list of phases has no other structure of this formula, so none was compared.", "The gap of a halide in r²SCAN+rVV10 is typically 25 to 35% too narrow, by our tests."], "values": {"formation_energy_eV_per_atom": -1.889, "energy_above_hull_meV_per_atom": 71, "cohesive_energy_eV_per_atom": 3.57, "band_gap_eV": 4.57, "gap_is_direct": true, "least_direct_gap_eV": 4.57, "density_g_per_cm3": 2.83, "volume_Å3_per_atom": 29.13, "magnetic_order": "none", "dimensions_of_bonding": 3, "is_polar": false, "nearest_neighbours_Å": {"Ge–F": 1.81, "Ge–Cl": 2.36, "Rb–F": 2.79}, "neighbours": {"Rb": "1 F at 2.79 Å and 6 Cl (4 at 3.32 and 2 at 3.36 Å)", "Ge": "1 F at 1.81 Å and 2 Cl at 2.36 Å [GeFCl₂ trigonal pyramid]", "Cl": "1 Ge at 2.36 Å and 3 Rb (2 at 3.32 and 1 at 3.36 Å)", "F": "1 Ge at 1.81 Å and 1 Rb at 2.79 Å"}, "shortest_distances_of_other_pairs_Å": {"Rb–Ge": 3.77, "Ge–Ge": 3.95}, "lowest_mixture_of_other_formulas": [{"formula": "RbGeCl3", "space_group": "P2_1/m", "share_of_atoms": 0.667, "formation_energy_eV_per_atom": -1.565, "structure_is_from": "the Materials Project"}, {"formula": "Rb2GeF6", "space_group": "P-3m1", "share_of_atoms": 0.3, "formation_energy_eV_per_atom": -3.055, "structure_is_from": "the Materials Project"}, {"formula": "Ge", "share_of_atoms": 0.033}], "energy_above_that_mixture_meV_per_atom": 71}, "structure": {"cell": {"a": 5.377, "b": 7.359, "c": 7.857, "beta": 110.48}, "sites": [["Rb", "2e", 0.1454, 0.25, 0.2987], ["Ge", "2e", 0.4938, 0.25, 0.9072], ["Cl", "4f", 0.349, 0.0154, 0.6904], ["F", "2e", 0.1877, 0.25, 0.9543]], "relaxed_in": "r²SCAN+rVV10", "before_relaxation": {"source": "a calculated one, made by putting other elements into a structure from the Materials Project or the Crystallography Open Database and relaxing it with the learned potential PET-OMat", "space_group": "P2_1/m", "cell": {"a": 5.596, "b": 7.691, "c": 8.004, "beta": 108.19}, "sites": [["Rb", "2e", 0.1508, 0.25, 0.308], ["Ge", "2e", 0.4753, 0.25, 0.9041], ["Cl", "4f", 0.344, 0.0187, 0.6951], ["F", "2e", 0.1805, 0.25, 0.9628]]}}, "notes_on_the_results": {"notes": ["No moments survive from a start with parallel spins.", "The band gap is direct, at a point near k = (0.5, 0.32, 0). Here k is in the reciprocal axes of the conventional cell."]}, "run_times": {"relaxation_and_ground_state": ["r²SCAN+rVV10 single point, 2 runs (10 atoms): 8 s (36 k-points, spin-polarised) and 11 s (144 k-points) on 4 vCPUs.", "r²SCAN+rVV10 relaxation (10 atoms, 36 k-points, 7 steps): 12 s on 4 vCPUs (AMD EPYC 9R45).", "r²SCAN+rVV10 single point with band energies, 3 runs (10 atoms, 45 k-points): from 6 s (bands at 9 k-points) to 20 s (bands at 88 k-points) on 4 vCPUs (Intel Xeon 6975P-C), summing to 34 s.", "Together these used 4.3 vCPU-minutes."]}}